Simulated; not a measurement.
{"formula": "La2Bi2Ti3O12", "space_group": "Fmm2", "property": "effective masses", "method": {"name": "r²SCAN without spin–orbit coupling or phonons, as the bare bands' conductivity masses, averaged over each edge's carriers at 300 K", "program": "The DFT code and BoltzTraP2 26.3.1", "known_error": "In our tests against HSE06 with spin–orbit coupling, r²SCAN's mean masses were 8% off for the electrons of 12 semiconductors and 13% off for the holes of nine, which were mostly too light."}, "notes": ["A carrier's mass is the harmonic mean over directions.", "The distance to the next band is the least at one k-point, among the states within 0.1 eV of the edge.", "Values are capped at 50 mₑ. A heavier mass is only rough, and the interpolation's noise can make it far too light.", "Coordinates of k are in the reciprocal axes of the conventional cell."], "structure": {"cell": {"a": 5.429, "b": 33.075, "c": 5.439}, "sites": [["La", "8c", 0, 0.0651, 0], ["Bi", "8c", 0, 0.2115, 0.0832], ["Ti", "4a", 0, 0, 0.4989], ["Ti", "8c", 0, 0.1274, 0.5019], ["O", "8b", 0.25, 0.25, 0.2968], ["O", "8c", 0, 0.0583, 0.4973], ["O", "8c", 0, 0.181, 0.4877], ["O", "8d", 0.2509, 0, 0.7464], ["O", "16e", 0.2497, 0.115, 0.2479]], "relaxed_in": "r²SCAN", "starting_structure": "a calculated one from the Alexandria database"}, "values": {"electron_mass_mₑ": 0.67, "electron_masses_by_direction_mₑ": {"along c": 0.44, "along a": 0.45, "along b": "over 50"}, "electron_density_of_states_mass_mₑ": 1.1, "effective_density_of_conduction_states_at_300_K_per_cm3": 2.8e+19, "conduction_bottom_at": "zone-boundary point k = (0, 1, 0)", "distance_to_the_next_conduction_band_eV": 0.26, "hole_mass_mₑ": 2.4, "hole_masses_by_direction_mₑ": {"along a": 1.6, "along c": 1.7, "along b": "over 50"}, "hole_density_of_states_mass_mₑ": 4.8, "effective_density_of_valence_states_at_300_K_per_cm3": 2.7e+20, "valence_top_at": "zone-boundary point k = (0.5, 0.5, 0.5)", "distance_to_the_next_valence_band_eV": 0.0}, "ground_state": {"method": "r²SCAN", "program": "dft", "energy_above_hull_meV_per_atom": 0, "magnetic_order": "none"}, "notes_on_the_results": {"notes": ["Electrons, whose edge lies at the zone-boundary point k = (0, 1, 0): 0.44 mₑ along c, 0.45 along a and over 100000 along b, with a harmonic mean of 0.67. Their density-of-states mass, with all bands and valleys, is 1.09 mₑ. At the edge's own wavevector, the next band lies 0.29 eV higher. Among the states within 0.1 eV of the edge, that vertical distance falls to about 0.26 eV.", "Holes, whose edge lies at the zone-boundary point k = (0.5, 0.5, 0.5): 1.58 mₑ along a, 1.69 along c and 82 along b, with a harmonic mean of 2.43. Their density-of-states mass, with all bands and valleys, is 4.84 mₑ. At the edge's own wavevector, the next band lies 0.07 eV lower. Among the states within 0.1 eV of the edge, that vertical distance falls to zero.", "The remaining notes are on the crystal's structure and ground state.", "Without spin–orbit coupling, a wide gap in r²SCAN of an oxide of Bi is typically within about 10% of the measured edge of absorption."]}, "run_times": {"this_property": ["r²SCAN single point with band energies, 6 runs (19 atoms, 49 k-points): from 13 s (bands at 73 k-points) to 61 s (bands at 320 k-points) on 16 vCPUs (AMD EPYC), summing to 3.5 min.", "r²SCAN single point with band energies (19 atoms, 49 k-points, bands at 2 k-points): 31 s on 4 vCPUs (AMD EPYC).", "BoltzTraP2, band interpolation and Boltzmann transport (19 atoms, 8 bands, 623 irreducible k-points): 18 s on 4 vCPUs (AMD EPYC).", "Together these used 60 vCPU-minutes."]}}